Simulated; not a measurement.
{"formula": "Sn6SbTe3S2", "space_group": "C2/m", "property": "Mössbauer parameters", "of": {"nucleus": "119Sn"}, "method": {"name": "r²SCAN+rVV10", "program": "dft", "known_error": "In our tests its isomer shifts missed 27 measured ones by 0.12 mm/s on average, and its splittings were typically a quarter off, and too large for tin(II)."}, "notes": ["The parameters are for atoms at rest. Velocities are for the γ ray of 23.87 keV. The splitting has the sign of eQVzz, for the excited level's tabulated quadrupole moment Q of −132 mb (Stone, IAEA, INDC(NDS)-0833, 2021). A site's number counts its element's sites in the structure's order.", "The isomer shift is against CaSnO₃ or SnO₂, from the density at the nucleus by a straight line that is fitted to the measured shifts of 27 sites. How well it ranks similar crystals hasn't been tested.", "Spin–orbit coupling is left out, which can move the gradients at and beside Sn, Sb and Te. In our tests it moved some heavy elements' by next to nothing, and Bi's in Bi₂Se₃ by over half."], "values": {"sites": {"Sn1": {"isomer_shift_mm_per_s": 3.29, "quadrupole_splitting_mm_per_s": 0.99, "Vzz_1e21_V_per_m2": -11.9, "asymmetry": 0.03, "Vzz_axis": "along its bonds to Sb and Te"}, "Sn2": {"isomer_shift_mm_per_s": 3.39, "quadrupole_splitting_mm_per_s": 0.91, "Vzz_1e21_V_per_m2": -10.9, "asymmetry": 0.13, "Vzz_axis": "along its bonds to Sb and Te"}}, "mean_isomer_shift_mm_per_s": 3.35}, "structure": {"cell": {"a": 7.438, "b": 12.997, "c": 7.477, "beta": 109.55}, "sites": [["Sn", "4i", 0.262, 0, 0.7664], ["Sn", "8j", 0.2471, 0.1712, 0.2274], ["Sb", "2a", 0, 0, 0], ["Te", "2d", 0, 0.5, 0.5], ["Te", "4h", 0, 0.1597, 0.5], ["S", "4g", 0, 0.3257, 0]], "relaxed_in": "r²SCAN+rVV10", "starting_structure": "a calculated one from the Alexandria database"}, "ground_state": {"method": "r²SCAN+rVV10", "program": "dft", "energy_above_hull_meV_per_atom": 72, "magnetic_order": "none"}, "notes_on_the_results": {"notes": ["By Löwdin's projections, Sn1's valence shell holds 1.81 s and 1.98 p electrons, of which the p orbital along the axis of Vzz holds 0.74 electrons, and the two across it 0.62 each on average; Sn2's valence shell holds 1.82 s and 1.92 p electrons, of which the p orbital along the axis of Vzz holds 0.72 electrons, and the two across it 0.60 each on average. These counts move charge from anions to cations, so they compare only between sites with like neighbours, and to about 0.03 electron. In our tests an imbalance of under 0.2 electron followed the gradient poorly. In a few test crystals an s electron was worth about +3.6 mm/s of shift, and a p electron −0.4."]}, "run_times": {"this_property": ["r²SCAN+rVV10 single point with electric field gradients, 2 runs (12 atoms): 14 s (288 k-points) and 28 s (576 k-points) on 16 vCPUs (AMD EPYC).", "r²SCAN+rVV10 single point (12 atoms, 288 k-points): 31 s on 16 vCPUs (AMD EPYC).", "Together these used 19 vCPU-minutes."]}}